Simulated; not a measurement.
{"formula": "KYVBr6", "space_group": "P-31c", "property": "Bader charges", "method": {"name": "r²SCAN+U+rVV10 (U = 1 eV on V), with Bader's analysis of the density", "program": "our DFT code", "known_error": "In our tests on over 100 crystals, our DFT code's and VASP's mean charges of an element differed by 0.01 e in the median, and by about 0.3 e at most, in perchlorates, where our DFT code's match a calculation with all the electrons."}, "notes": ["A Bader charge is not an oxidation state: in a salt it's usually smaller, and in an alloy it also counts how the atoms share the space.", "Our own script averages the atoms' charges, and gives any maximum of the density on a bond between two like atoms of a non-metal or metalloid to those atoms.", "The remaining notes are on the crystal's structure and ground state.", "In our tests on five chlorides and bromides, the gap in r²SCAN with a U was up to 1.5 eV too narrow.", "r²SCAN+U+rVV10 can choose the wrong magnetic order, or give one to a crystal that really has none."], "caution": "The crystal's structure or ground state is in some doubt; see the notes after the results.", "values": {"mean_charges_e": {"K": 0.86, "Y": 2.1, "V": 1.36, "Br": -0.72}, "mean_basin_volumes_Å3": {"K": 21.9, "Y": 14.7, "V": 12.4, "Br": 40.5}}, "structure": {"cell": {"a": 7.011, "c": 13.975}, "sites": [["K", "2b", 0, 0, 0], ["Y", "2c", "1/3", "2/3", 0.25], ["V", "2d", "2/3", "1/3", 0.25], ["Br", "12i", 0.0146, 0.3737, 0.6378]], "relaxed_in": "r²SCAN+U+rVV10 (U = 1 eV on V)", "starting_structure": "a calculated one from the Alexandria database"}, "ground_state": {"method": "r²SCAN+U+rVV10", "program": "our DFT code", "energy_above_hull_meV_per_atom": 30, "magnetic_order": "ferromagnetic", "kind_of_order_is_decided_in_this_method": false}, "notes_on_the_results": {"notes": ["The remaining notes are on the crystal's structure and ground state.", "The magnetic order is undecided, since the lowest states are too close to rank with confidence. The spins lie 7.0 Å or more apart and hardly couple, so they would be paramagnetic at all but the lowest temperatures."]}, "run_times": {"this_property": ["Our DFT code, r²SCAN+U+rVV10 single point with Bader charges (18 atoms, 75 k-points, spin-polarised): 61 s on 16 vCPUs (Intel Xeon)."]}}